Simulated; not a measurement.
{"title": "In dissolved in Re", "series": ["Guests in Re, on the host's site", "In in elemental metals, on the host's site"], "method": "Plane-wave PAW DFT in our DFT code, in a neutral periodic cell of the ideal crystal, of fixed size, at 0 K, with no zero-point energy or spin–orbit coupling. The learned potential PET-OMat-S 1.0 proposed starting structures, and gives none of the values. r²SCAN relaxed them with quicker settings: a 2×2×2 k-mesh, a smearing of 0.2 eV, coarser grids, larger cores for a host's late metals, and plane waves that fade out around 390 eV. r²SCAN's energies are single points at those structures, on a 6×6×5 mesh (interpolated from a coarser one) with that cutoff at 450 eV and a search for lower electronic and magnetic states, and are extrapolated from a smearing of 0.1 eV to none. PBEsol, RPBE and optB86b-vdW gave single points on the coarse mesh, with spin only where r²SCAN has moments and with those structures stretched to each one's own lattice, and take r²SCAN's correction for the mesh.", "definitions": "A solution energy is that of putting one guest atom in the crystal, and is positive where that costs energy. The guest comes from body-centred tetragonal In. A removed host atom joins the host. A relaxation volume is by how much the defect would swell the crystal at a fixed shape (which the bulk modulus also assumes), from the cell's pressure. The strain energy is roughly what that swelling would take off the solution energy, and hasn't been taken off. A route's highest saddle includes the making of any vacancy, and so is its activation energy in equilibrium, along its easiest direction. Routes and sites that aren't listed aren't compared, and may be lower.", "known_errors": "These solution energies haven't been checked against measurements. In metals, solutes' activation energies by vacancies were on average 6% off the measured ones, and their differences 74%. That misses our mark for the differences. In tests, a final mesh 1.6 times as dense moved 9 solution energies by 0.03 eV on average (0.9% of their size, and 0.06 eV at most). Cells of twice the size moved 15 solution energies by 0.05 eV on average (1.4% of their size, and 0.19 eV at most). VASP in our DFT code's place moved 9 solution energies by 0.01 eV on average (0.3% of their size, and 0.03 eV at most).", "host": {"name": "Re", "structure": "hexagonal close-packed", "space_group": "P6_3/mmc (194)", "r²SCAN lattice constants, Å": [2.759, 2.759, 4.46], "r²SCAN bulk modulus, GPa": 387, "supercell": "96 sites, at least 11.04 Å from their images"}, "sites": {"on the Re site": {"solution energy, eV": {"r²SCAN": 1.54, "PBEsol": 1.66, "RPBE": 1.83, "optB86b-vdW": 1.73}, "agreement": "r²SCAN, PBEsol, RPBE and optB86b-vdW put it from 1.54 to 1.83 eV, a spread of 19% of r²SCAN's value.", "in r²SCAN": {"guest's nearest atoms' distances, Å": {"Re": [2.8, 2.8, 2.8, 2.8, 2.8, 2.8, 2.8, 2.8, 2.8, 2.8, 2.8, 2.8]}, "guest's Bader charge, e": 0.33, "guest's Bader volume, Å³": 13.8, "guest's moment, μB": 0.0, "relaxation volume, Å³": 4.1, "those distances in the perfect crystal, Å": {"Re": [2.74, 2.74, 2.74, 2.74, 2.74, 2.74, 2.76, 2.76, 2.76, 2.76, 2.76, 2.76]}, "guest's distance from the site, Å": 0.0, "largest move of a host atom, Å": 0.1, "strain energy of the fixed cell, eV": 0.01, "atoms around the guest (x y z from it, Å)": "Re 2.80 -0.02 0.00; Re 1.42 -2.41 0.00; Re -2.80 -0.03 0.00; Re -1.37 2.44 0.00; Re -1.39 -0.81 2.30; Re 0.00 1.61 -2.30; Re 0.00 1.61 2.30; Re -1.39 -0.81 -2.30; Re -1.42 -2.41 0.00; Re 1.38 2.44 0.00; Re 1.39 -0.80 -2.30; Re 1.39 -0.80 2.30"}}}, "compared": {"each route's highest saddle over the guest on its lowest site, eV": {"by vacancies": {"r²SCAN": 4.72, "PBEsol": 4.95, "RPBE": 4.46, "optB86b-vdW": 4.73}}}, "run_times": ["r²SCAN relaxation of the perfect supercell, in our DFT code (96 atoms): 49 s on 16 vCPUs (AMD EPYC).", "r²SCAN single points at the full cutoff, on the fine mesh with a search for lower electronic states, and on the coarse mesh, in our DFT code (96 atoms): 520 s on 16 vCPUs (AMD EPYC).", "single points in PBEsol, RPBE, optB86b-vdW, in our DFT code (96 atoms): 114 s on 8 vCPUs (AMD EPYC).", "relaxations of a reference crystal or molecule in each functional, in our DFT code, 4 runs (2 atoms): 7 to 18 s each on 8 vCPUs (AMD EPYC).", "a search for single sites' forms with the learned potential PET-OMat-S 1.0, which only proposes structures (96 atoms): 45 s on 4 vCPUs (AMD EPYC).", "r²SCAN relaxations of one site, in our DFT code (96 atoms): 154 s on 8 vCPUs (Intel Xeon Platinum 8488C).", "r²SCAN single points at the full cutoff, on the fine mesh with a search for lower electronic states, and on the coarse mesh, in our DFT code (96 atoms): 31 s on one H100.", "single points in PBEsol, RPBE, optB86b-vdW, in our DFT code (96 atoms): 10 s on one H100."]}